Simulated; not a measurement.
{"formula": "LaCo5P2", "space_group": "Immm", "property": "electric field gradients and quadrupole couplings", "method": {"name": "r²SCAN", "program": "dft", "known_error": "In our tests on 74 crystals, none a known magnet or with a U, 83 quadrupole couplings lay typically 10% from the measured ones, but small ones can be far off, and in four salts with nearly degenerate d orbitals Fe's Mössbauer splittings were mostly 1.6 to 3 times too large."}, "notes": ["The gradients are for atoms at rest. Vzz is the tensor's principal value of largest size. A coupling is the size of eQVzz/h, for the isotope's tabulated quadrupole moment Q (Stone, IAEA, INDC(NDS)-0833, 2021). A site's number counts its element's sites in the structure's order.", "The gradients are those of the magnetic state, whose order, uneven filling of the orbitals or slight distortion can give a site a gradient or an asymmetry that the structure's symmetry forbids. Where it makes a site's atoms differ, the largest is given. An NQR line leaves out the hyperfine field of that order, which would split it.", "The remaining notes are on the crystal's structure and ground state.", "r²SCAN puts the magnetic metals Cr, Fe and Co too low in energy beside many of their compounds, so one that has been made can seem unstable, most of all where that element is among its competing phases.", "r²SCAN can give a metal moments that are too large, or that the real one lacks, and can choose the wrong order."], "caution": "Some of these results are doubtful; see the notes after them.", "values": {"sites": {"La": {"Vzz_1e21_V_per_m2": 5.39, "asymmetry": 0.73, "isotope": "139La", "quadrupole_coupling_size_MHz": 26.8, "highest_NQR_line_MHz": 5.43}, "Co1": {"Vzz_1e21_V_per_m2": -2.48, "asymmetry": 0.02, "Vzz_axis": "along c (towards a neighbouring P)", "isotope": "59Co", "quadrupole_coupling_size_MHz": 25.2, "highest_NQR_line_MHz": 5.4}, "Co2": {"Vzz_1e21_V_per_m2": 3.14, "asymmetry": 0.74, "Vzz_axis": "at 81° to its shortest bond (to P)", "isotope": "59Co", "quadrupole_coupling_size_MHz": 31.9, "highest_NQR_line_MHz": 6.43}, "P": {"Vzz_1e21_V_per_m2": 3.22, "asymmetry": 0.88}}}, "structure": {"cell": {"a": 3.709, "b": 6.344, "c": 8.92}, "sites": [["La", "2a", 0, 0, 0], ["Co", "2d", 0.5, 0, 0.5], ["Co", "8l", 0, 0.1863, 0.3484], ["P", "4j", 0.5, 0, 0.2618]], "relaxed_in": "r²SCAN", "starting_structure": "a calculated one from the Alexandria database"}, "ground_state": {"method": "r²SCAN", "program": "dft", "energy_above_hull_meV_per_atom": 186, "magnetic_order": "ferrimagnetic"}, "notes_on_the_results": {"notes": ["By Löwdin's projections, Co1's d orbitals hold 7.98 electrons, and dxy + dx²−y² − (dxz + dyz)/2 − dz² is +0.14, with z along the axis of Vzz; Co2's d orbitals hold 7.93 electrons, and dxy + dx²−y² − (dxz + dyz)/2 − dz² is +0.02, with z along the axis of Vzz. These counts move charge from anions to cations, so they compare only between sites with like neighbours, and to about 0.03 electron. A positive imbalance makes Vzz more positive, but uneven p orbitals, which aren't counted, often outweigh it.", "At La and P, a coarser mesh of k-points may change the gradient by up to a quarter, or by 0.04 × 10²¹ V/m² where it is small.", "Where the asymmetry is near 1, Vzz's sign and axis say little."]}, "run_times": {"this_property": ["r²SCAN single point with electric field gradients, 2 runs (8 atoms, spin-polarised): 60 s (1,944 k-points) and 2.9 min (4,320 k-points) on 16 vCPUs (AMD EPYC).", "r²SCAN single point (8 atoms, 1,152 k-points, spin-polarised): 41 s on 16 vCPUs (AMD EPYC).", "Together these used 73 vCPU-minutes."]}}